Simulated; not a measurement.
{"film": "amorphous In–Ga oxide (In:Ga = 1:5)", "defect": "one F in place of an O", "method": "Plane-wave PAW DFT in our DFT code, at the one k-point (¼, ¼, ¼) and at the film's own fixed lattice. r²SCAN found the structures, with the middle of a smooth cutoff at 330 eV in the searches and then at 540 eV. HSE06, DD-PBE0 and HISS are single points at those structures, at 510 eV. DD-PBE0 has 1/ε∞ = 0.298 of exact exchange, by the film's calculated ε∞, and HISS is a double range-separated hybrid. An even number of electrons was relaxed without spin, and then tested for a lower magnetic state in r²SCAN, but not in the hybrids. \"HSE06, relaxed\" is no single point, but has each structure converged again in HSE06. At each charge DFT relaxed starting structures about the site. Where a first round of those gave a form of the wanted sort, with an even number of electrons, a learned potential proposed more. The lowest form of that sort was taken, which needn't be the lowest in the cell. Where hops were searched, it then settled, step by step, into any lower minimum that it reaches with its charge kept, either over less than 0.2 eV or, if that minimum is no hop away, by a way no higher than its lowest hop. The film wasn't annealed about it. At +1 it's the ion F⁻ at the chosen O's site, or within 2.5 Å of it. At −1, r²SCAN searched for a form that traps two further electrons on metals, of which one lies within 4.2 Å of that site or of the ion. Where there is none, or the level (+1/−1) lies over the conduction edge, it's a shallow donor as far as this search shows, and any such trap is at most metastable. Its starts had the ion at or beside its site, so that form and level are for an ion that has had no time to diffuse away. Parting into a neutral vacancy and a distant ion is often lower, and is estimated apart, where both were calculated. That adds the vacancy's formation energy to that of the added ion that is its cell's lowest in r²SCAN, with no interaction or barrier. Charge 0 wasn't searched, since all three traps of one electron that we tested gave it to the band in a larger cell. A formation energy has the Fermi level at the same method's conduction edge, counts F from ½F₂ and O from ½O₂ at rest, and has Kumagai and Oba's correction for a charge's images. A level (q/q′) is the Fermi level at which those charges' lowest forms tie. Unless they say otherwise, levels are counted from the same method's conduction edge in the perfect cell, with its atoms at rest, so a positive one is in the band. The valence edge is that cell's highest filled level, and a level under it means that the holes would rather be in the band. Two charges' forms may lie at different places, and what is calculated from both then includes the energy of that move. A site that has no such form, as one that traps nothing, has no value. Two sites that lead to one form count once. Each quantity is over the sites that have it in all the methods shown, if there are at least four, and a method that lacks over a fifth of its sites isn't shown. Any groups are by the metals about the defect's anion, or for a level or a filling about the O that was taken out.", "film's_making": "The film is modelled by 8 cubic, periodic and stoichiometric cells of 180 atoms, with no surface and no hydrogen of their own. A learned potential cooled each from a melt, at 10 K/ps from 1,900 to 700 K, at no pressure. r²SCAN relaxed the cells to zero pressure, though a cube keeps a shear stress of about 1 GPa, and aged them: it put a vacancy (neutral, and +2) or a proton at each O, or a hydride beside each metal atom, relaxed, undid that and relaxed again, and kept any form that was over 0.04 eV lower with no O–O or metal–metal bond. A wider search can still find lower ones. A sputtered or ALD film isn't made so, and its structure may differ.", "known_errors": {"levels": "At 30 sites of ten such defects in three compositions, r²SCAN's search was repeated with up to twice the starts and other random shakes. Of their 55 forms, 51 kept their energy within 0.05 eV. The other four differed by 0.3 to 0.5 eV (20 to 35% of r²SCAN's mean gap), two each way, so a search can miss a lower form. The two that fell were among the five traps beside F or Cl, so the level (+1/−1) may well be too high, there by 0.15 eV. In cells four times as large, relaxed again in r²SCAN at the lower cutoff and with no new search, 55 formation energies moved by 0.13 eV, and 39 levels by 0.12 (root mean squares; both about 9% of that gap). Those of charged added O, of two holes and of two trapped electrons moved by up to 0.5. At the same structures, 16 r²SCAN levels differed in VASP by 0.04 eV, and 47 formation energies by 0.08 (root mean squares; 3 and 6% of that gap). From each method's conduction edge, 27 two-electron levels of added O, and of N, F or Cl in an O's place, lay on average 0.60 eV higher in r²SCAN than in the RPA with G₀W₀'s edge, and 0.42 higher in HSE06 (20 and 14% of G₀W₀'s gap). DD-PBE0's and HISS's differed from the RPA's by 2 and 4% of it (root mean squares)."}, "lab_check": {"levels": "No energy or level of this defect in an amorphous film was compared with a measurement, so those and their trends with composition are unchecked. In crystals, the enthalpies of making ZnF₂ and GaF₃ from their metals' oxides and F₂, with O₂ given off, were compared with measured ones, at 298 K and with r²SCAN's harmonic modes. HSE06's were 2.5% off (0.05 eV for each F; a root mean square), within our bar of 0.2 eV, r²SCAN's and DD-PBE0's 3%, and HISS's 6%. In crystalline In₂O₃ and ZnO, r²SCAN's search found no form that traps further electrons. That agrees with measured films of In₂O₃ and (Mg,Zn)O, in which F is a shallow donor, though most of their F gives no carrier. HSE06's gap of amorphous InGaZnO₄ is 21% under measured ones, and DD-PBE0's and HISS's are 8 to 9% over."}, "density_g/cm³": 5.5, "sites": "16 in 8 cells, each an O that was chosen at random, apart from its cell's others", "of_which_had_their_hops_searched,_and_so_could_settle_lower": 16, "mean_gap_eV": {"r²SCAN": 2.0, "HSE06": 3.12, "DD-PBE0": 4.31, "HISS": 4.13, "HSE06, relaxed": 3.16}, "sites_with_a_form_from_r²SCAN's_search,_by_charge": {"+1": 16, "−1": 16}, "sites_with_both_even_charges,_by_the_stablest_at_the_conduction_edge": {"r²SCAN": {"+1": 16}, "HSE06": {"+1": 15, "−1": 1}, "DD-PBE0": {"−1": 9, "+1": 7}, "HISS": {"+1": 12, "−1": 4}, "HSE06, relaxed": {"+1": 14, "−1": 2}}, "the level (+1/−1) from the conduction edge, in eV": {"sites": 16, "mean": {"r²SCAN": 0.64, "HSE06": 0.44, "DD-PBE0": -0.02, "HISS": 0.18, "HSE06, relaxed": 0.4}, "standard_deviation": {"r²SCAN": 0.26, "HSE06": 0.28, "DD-PBE0": 0.3, "HISS": 0.34, "HSE06, relaxed": 0.28}, "least": {"r²SCAN": 0.09, "HSE06": -0.14, "DD-PBE0": -0.61, "HISS": -0.46, "HSE06, relaxed": -0.16}, "most": {"r²SCAN": 1.01, "HSE06": 0.87, "DD-PBE0": 0.46, "HISS": 0.76, "HSE06, relaxed": 0.82}, "HSE06's_mean_by_the_metals": {"Ga3": "0.44 at 8 sites", "InGa2": "0.33 at 6 sites"}, "note": "At 6 of the 16 the trap is shallow in r²SCAN, and a larger cell may not hold it."}, "the formation energy at charge +1, in eV": {"sites": 16, "mean": {"r²SCAN": -0.45, "HSE06": -0.21, "DD-PBE0": 0.26, "HISS": 0.15, "HSE06, relaxed": -0.17}, "standard_deviation": {"r²SCAN": 0.43, "HSE06": 0.45, "DD-PBE0": 0.47, "HISS": 0.51, "HSE06, relaxed": 0.45}, "least": {"r²SCAN": -1.24, "HSE06": -1.06, "DD-PBE0": -0.64, "HISS": -0.91, "HSE06, relaxed": -1.01}, "most": {"r²SCAN": 0.44, "HSE06": 0.72, "DD-PBE0": 1.21, "HISS": 1.16, "HSE06, relaxed": 0.77}, "HSE06's_mean_by_the_metals": {"Ga2": "-0.32 at 9 sites", "InGa2": "0.08 at 3 sites"}}, "the formation energy at charge −1, in eV": {"sites": 16, "mean": {"r²SCAN": 0.82, "HSE06": 0.67, "DD-PBE0": 0.22, "HISS": 0.51, "HSE06, relaxed": 0.62}, "standard_deviation": {"r²SCAN": 0.35, "HSE06": 0.38, "DD-PBE0": 0.41, "HISS": 0.47, "HSE06, relaxed": 0.37}, "least": {"r²SCAN": -0.06, "HSE06": -0.33, "DD-PBE0": -0.84, "HISS": -0.71, "HSE06, relaxed": -0.36}, "most": {"r²SCAN": 1.29, "HSE06": 1.24, "DD-PBE0": 0.94, "HISS": 1.41, "HSE06, relaxed": 1.1}, "HSE06's_mean_by_the_metals": {"Ga2": "0.99 at 6 sites", "Ga3": "0.56 at 3 sites", "InGa": "0.51 at 4 sites"}, "note": "At 6 of the 16 the trap is shallow in r²SCAN, and a larger cell may not hold it."}, "the Fermi level at which the ion at charge +1 would take two electrons and part into a neutral vacancy and a distant ion, from the conduction edge, in eV": {"sites": 13, "mean": {"r²SCAN": 0.57, "HSE06": 0.39, "DD-PBE0": -0.07, "HISS": 0.13, "HSE06, relaxed": 0.36}, "standard_deviation": {"r²SCAN": 0.23, "HSE06": 0.22, "DD-PBE0": 0.22, "HISS": 0.24, "HSE06, relaxed": 0.22}, "least": {"r²SCAN": 0.11, "HSE06": -0.07, "DD-PBE0": -0.54, "HISS": -0.38, "HSE06, relaxed": -0.1}, "most": {"r²SCAN": 0.99, "HSE06": 0.78, "DD-PBE0": 0.31, "HISS": 0.52, "HSE06, relaxed": 0.74}, "HSE06's_mean_by_the_metals": {"Ga3": "0.34 at 6 sites", "InGa2": "0.36 at 5 sites"}}, "the energy of filling the same site's vacancy from ½F₂, from charge 0 to +1, with electrons at the conduction edge, in eV": {"sites": 14, "mean": {"r²SCAN": -4.58, "HSE06": -4.17, "DD-PBE0": -3.8, "HISS": -4.24, "HSE06, relaxed": -4.14}, "standard_deviation": {"r²SCAN": 0.39, "HSE06": 0.4, "DD-PBE0": 0.41, "HISS": 0.46, "HSE06, relaxed": 0.39}, "least": {"r²SCAN": -5.26, "HSE06": -4.85, "DD-PBE0": -4.53, "HISS": -5.08, "HSE06, relaxed": -4.8}, "most": {"r²SCAN": -4.01, "HSE06": -3.61, "DD-PBE0": -3.22, "HISS": -3.59, "HSE06, relaxed": -3.58}, "HSE06's_mean_by_the_metals": {"Ga3": "-4.12 at 6 sites", "InGa2": "-4.08 at 6 sites"}}, "the energy of filling the same site's vacancy from ½F₂, from charge +2 to +1, with electrons at the conduction edge, in eV": {"sites": 13, "mean": {"r²SCAN": -4.89, "HSE06": -4.94, "DD-PBE0": -5.54, "HISS": -5.72, "HSE06, relaxed": -4.97}, "standard_deviation": {"r²SCAN": 0.81, "HSE06": 0.83, "DD-PBE0": 0.83, "HISS": 0.85, "HSE06, relaxed": 0.83}, "least": {"r²SCAN": -5.94, "HSE06": -6.06, "DD-PBE0": -6.71, "HISS": -6.94, "HSE06, relaxed": -6.08}, "most": {"r²SCAN": -3.39, "HSE06": -3.45, "DD-PBE0": -4.04, "HISS": -4.21, "HSE06, relaxed": -3.46}, "HSE06's_mean_by_the_metals": {"Ga3": "-4.44 at 6 sites", "InGa2": "-5.67 at 5 sites"}}}